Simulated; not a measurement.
{"formula": "YPd2B", "space_group": "P6_222", "property": "electric field gradients and quadrupole couplings", "method": {"name": "r²SCAN", "program": "our DFT code", "known_error": "In our tests on 74 crystals, 83 quadrupole couplings of various elements lay typically 10% from the measured ones, and within 25% four times in five, though small ones can be far off."}, "notes": ["The gradients are for atoms at rest. Vzz is the tensor's principal value of largest size. A coupling is the size of eQVzz/h, for the isotope's tabulated quadrupole moment Q (Stone, IAEA, INDC(NDS)-0833, 2021).", "The gradient at Pd is what is left of large parts that cancel. In our repeats of gradients over 0.3 × 10²¹ V/m² that passed our other checks, our DFT code's and VASP's sizes differed by over a quarter at 3 of 36 sites of Pd and 12 of 55 of Pt."], "caution": "Some of these results are doubtful; see the notes after them.", "values": {"sites": {"Y": {"Vzz_1e21_V_per_m2": 3.79, "asymmetry": 0.47}, "Pd": {"Vzz_1e21_V_per_m2": 5.49, "asymmetry": 0.24, "isotope": "105Pd", "quadrupole_coupling_size_MHz": 87.6, "highest_NQR_line_MHz": 26.0}, "B": {"Vzz_1e21_V_per_m2": 0.92, "asymmetry": 0.22, "Vzz_axis": "at right angles to c", "isotope": "11B", "quadrupole_coupling_size_MHz": 0.903, "highest_NQR_line_MHz": 0.455}}}, "structure": {"cell": {"a": 5.292, "c": 8.002}, "sites": [["Y", "3c", 0.5, 0, 0], ["Pd", "6i", 0.152, 0.304, 0], ["B", "3d", 0.5, 0, 0.5]], "relaxed_in": "r²SCAN", "starting_structure": "a calculated one from the Alexandria database"}, "ground_state": {"method": "r²SCAN", "program": "our DFT code", "energy_above_hull_meV_per_atom": 66, "magnetic_order": "none"}, "notes_on_the_results": {"notes": ["By Löwdin's projections, B's p orbital along the axis of Vzz holds 0.81 electrons, and the two across it 0.92 each on average. These counts move charge from anions to cations, so they compare only between sites with like neighbours, and to about 0.03 electron. In our tests an imbalance of under 0.2 electron followed the gradient poorly.", "At Y and Pd, a coarser mesh of k-points may change the gradient by up to a quarter, or by 0.04 × 10²¹ V/m² where it is small."]}, "run_times": {"this_property": ["Our DFT code, r²SCAN single point with electric field gradients (12 atoms, 1,152 k-points): 12 s on 16 vCPUs (AMD EPYC).", "Our DFT code, r²SCAN single point with electric field gradients (12 atoms, 600 k-points): 34 s on 4 vCPUs (Intel Xeon).", "Our DFT code, r²SCAN single point (12 atoms, 600 k-points): 57 s on 4 vCPUs (Intel Xeon).", "Together these used 9.3 vCPU-minutes."]}}